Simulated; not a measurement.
{"formula": "Li3NiCoMnO6", "space_group": "C2", "property": "the electronic and static permittivities, Born charges and optical vibrations at Γ", "method": {"name": "the dielectric response, starting from the crystal as relaxed in revPBE+D3", "program": "our DFT code", "run_in": "revPBE+D3", "as_run": ["Our DFT code calculated the response to a field and the vibrations at Γ by perturbation theory in revPBE+D3, for the relaxed crystal, in its magnetic order and averaged over that order's domains."], "by_quantity": ["birefringence: revPBE+D3, of the electrons alone, at long wavelengths; in size", "refractive index: revPBE+D3, of the electrons alone, at long wavelengths"], "in_general": "Perturbation theory gives the electronic permittivity and, except in most magnets, the Born charges. Where it can't take the ground state's functional, another stands in. Harmonic vibrations give the ions' part. Against measurements, r²SCAN's electronic permittivity was typically 5% off (HSE06's 2%), at worst 31% high or 66% low, and the top frequency 3%. Across 120 crystals, r²SCAN's static permittivity was typically 4% off below 20, and 21% above. Our DFT code gives the electrons' response and force constants. A repeat uses VASP. Our own scripts take slopes where runs give only forces or Berry phases, impose symmetry and sum rules, find the modes, and apply Gonze and Lee's formulas.", "caveats": ["In our tests r²SCAN's ε∞ was 7% above measurement in GaAs, but 29% in Cu₂O, whose band edge has d states.", "The real crystal has Ni, Co and Mn mixed on one site. This is an ordered model of it."]}, "notes": ["Our DFT code calculated the response to a field and the vibrations at Γ by perturbation theory in revPBE+D3, for the relaxed crystal, in its magnetic order and averaged over that order's domains."], "caution": "Some of these results are doubtful; see the notes after them.", "values": {"electronic_permittivity": 7.93, "static_permittivity": 17.9, "refractive_index": 2.816, "birefringence": 0.949, "lowest_optical_vibration_at_Γ_in_cm⁻¹": 182, "highest_vibration_at_Γ_without_the_longitudinal_shift_in_cm⁻¹": 584, "highest_vibration_at_Γ_with_the_longitudinal_shift_in_cm⁻¹": 642}, "structure": {"cell": {"a": 4.939, "b": 8.577, "c": 4.962, "beta": 109.51}, "sites": [["Li", "2a", 0, 0, 0], ["Li", "2a", 0, 0.3286, 0], ["Li", "2a", 0, 0.6698, 0], ["Ni", "2b", 0, 0.1648, 0.5], ["Co", "2b", 0, 0.8323, 0.5], ["Mn", "2b", 0, 0.4992, 0.5], ["O", "4c", 0.2262, 0.6649, 0.7312], ["O", "4c", 0.2469, 0.4899, 0.272], ["O", "4c", 0.2494, 0.3416, 0.7266]], "relaxed_in": "revPBE+D3", "starting_structure": "a calculated one from the Materials Project"}, "notes_on_the_results": {"notes": ["Electronic permittivity ε∞, with the ions held: 9.57 along b, and from 4.62 to 9.60 in the plane of a and c, with a mean of 7.93. Well below the gap and above the vibrations, the mean gives a refractive index of 2.816, and the birefringence is 0.949. In revPBE+D3, whose gaps are usually too narrow, the least direct gap is only 0.97 eV, so the index and the figures that follow from it may be too large. In our tests r²SCAN's ε∞ was 7% above measurement in GaAs, but 29% in Cu₂O, whose band edge has d states.", "Born charges in e, as means over directions, with their range over an element's sites: Li +1.33 to +1.35, Ni +1.66, Co +1.83, Mn +4.32, O −1.99 to −1.94.", "Static permittivity, with the ions free and the cell held: 20.4 along b, and from 12.3 to 21.2 in the plane of a and c, with a mean of 17.9. Of the 10.0 that the ions add to the mean, 1.39 comes from the vibration at 431 cm⁻¹ (kinetic energy 55% O and 31% Li), 1.28 from that at 237 cm⁻¹ (80% Li) and 0.95 from that at 250 cm⁻¹ (83% Li and 16% Ni). The lowest vibration that adds 0.1 or more is at 182 cm⁻¹ (66% Ni, 12% O and 12% Mn), and adds 0.30. The polar vibrations' mean frequency, weighted by what each adds and taken over inverse squares, is 319 cm⁻¹.", "Optical vibrations at Γ, without the longitudinal shift, run from 182 to 584 cm⁻¹, and number 33. The lowest one's kinetic energy is 66% Ni, 12% O and 12% Mn, and the highest one's 100% O. With the field that a long polar wave brings, the highest frequency in any direction is 642 cm⁻¹, and that vibration's kinetic energy is 47% O and 44% Li."], "on_the_method": {"caveats": ["In revPBE+D3, whose gaps are usually too narrow, the least direct gap is only 0.97 eV, so the index and the figures that follow from it may be too large."]}}, "run_times": {"this_calculation": ["Our DFT code, revPBE+D3 DFPT Γ-point phonons, permittivity and Born charges with their ground state (24 atoms, 120 k-points, 240-point k-mesh for the field's response in a reduced basis, spin-polarised): 53 min on 16 vCPUs (AMD EPYC)."]}}